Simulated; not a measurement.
{"material": "amorphous SiO₂/largely crystalline HfO₂ with an oxide layer of 50% La and 50% Nb, at 10.9×10¹⁴ cations/cm²", "family": "thinner and thicker dipole layers between amorphous silica and largely crystalline hafnia", "design": {"dopant": "La", "codopant": "Nb", "share": 50, "cations": 12}, "added_cations_1e14_per_cm2": {"La": 5.44, "Nb": 5.44}, "method": "Learned potentials made this structure. NEP89 quenched the two films, and PET-MAD relaxed them, and then, with every mass set to 25 u, melted the middle of the stack at 5000 K, held it at 3200 K for 4.5 ps, cooled it to 1400 K in 9 ps and then to 100 K, and relaxed it. r²SCAN at 500 eV (PAW, Γ point, dipole correction) then relaxed it for up to 12 steps, towards 0.12 eV/Å. Atoms tagged 0 stayed where the potentials put them, and those tagged 2 moved as one body. The undoped stacks' and crystalline oxides' values were calculated beforehand in the DFT code, with the same PAW files. A threshold shift is the vacuum step of a blank, which is the same stack with a layer of HfO₂, less this stack's. The blank's layer has as many cations as this one. What HSE06 adds to the blank is taken from a blank with eight. No cell was tested for whether bonds still join the silica to the hafnia.", "check_against_measurements": "At this dose the method failed its check. With La, Al and Y, mean shifts from the blank were 0.37 V off, where predicting no shift gives 0.29, though the three came out in the measured order. From the stack with no layer, which wasn't the check's zero, they were 0.20 V off. The measured values were interpolated or scaled from other doses, and the other elements and quantities are unchecked at this one. Measured with La alone, in other stacks: −55 mV for each 10¹⁴/cm² (Suarez-Segovia et al., IEEE Electron Device Letters), and −0.35 V from a cap of unknown dose (Sato et al., VLSI Symposium 2008). No measured shift was compared for Nb.", "limits": "There is no silicon channel, gate metal or fixed charge, and the layer was put at the interface by hand. The potentials have no explicit long-range electrostatics. PET-MAD's energies favour large dipoles more than r²SCAN's do, so it probably exaggerates differences between layers. The slab's free faces can set its gap. The melt's height is fixed by an assumed volume for each oxide, which the added thickness mostly repeats.", "note": "This is one small glass. Its step scatters from glass to glass by 0.6 to 1.2 V, depending on the layer, so only the mean of many is a prediction. A state's shares are as the DFT code divides it among the atoms, and another division would give other shares.", "zero_of_the_shifts": "The blank only adds HfO₂ to HfO₂, which should shift nothing, yet its vacuum step lies 0.41 ± 0.05 V from that of the stack with no layer, for an unknown cause. So the zero of these shifts is unsure by about that much, and those from the blank were mostly more negative than the measured ones.", "threshold_shift_of_all_cells_V": {"mean": -0.447, "standard_error": 0.075, "cells": 128, "mean_from_the_stack_with_no_layer": -0.037}, "r2SCAN": {"vacuum_step_hafnia_less_silica_eV": -1.797, "slab_gap_eV": 3.054, "highest_filled_state_shares": {"O": 0.94, "Si": 0.02, "Hf": 0.0, "La": 0.03, "Nb": 0.0}, "lowest_empty_state_shares": {"O": 0.32, "Si": 0.01, "Hf": 0.03, "La": 0.01, "Nb": 0.63}, "threshold_shift_V": -0.087, "largest_force_left_eV_per_angstrom": 0.061, "dopants": {"La": {"effective_coordination_number": 5.83, "oxygen_bond_angstrom": 2.457, "share_of_its_oxygens_on_Si": 0.47, "share_of_its_oxygens_on_Hf": 0.44}, "Nb": {"effective_coordination_number": 4.72, "oxygen_bond_angstrom": 1.922, "share_of_its_oxygens_on_Si": 0.16, "share_of_its_oxygens_on_Hf": 0.52}}, "Si_O_Si_bridges": 41, "oxygens_on_one_Si": 14, "O_O_bonds": 0}, "structure_from_the_learned_potentials": {"cell_angstrom": [10.5, 10.5, 32.0], "elements": "O O O Si O O O Si Si Si O O O O Si O O O O O O O O O O Si Si O O O Si Si O Si O O Si O O O Si Si Si O Si O O Si O O O O O O O O Si O Si O O Si Si O Si O Si Si O Si O O O Hf O O Hf O O Hf O O O Hf O O Hf Hf Hf O O Hf Hf O O O Hf Hf O O O O O O O Hf O Hf Hf Hf O O O O O O O Hf O O Hf O O Hf O Hf O O O Hf Hf O Hf O O O O O O O O Hf Hf O La O La O Nb O O Nb O O La O O O O Nb O O O Nb O Nb O La La Nb O O O O La O O O O O", "tags": "100111011010110110000010100110101110001000001010011100100010110000110111221221111112122221112211212222122111121212221111221121111111212112222121111111111111111111111111111111111111", "positions_angstrom": [[9.26, 6.604, 12.866], [8.244, 7.063, 5.454], [1.873, 1.411, 7.273], [3.31, 5.396, 11.266], [2.824, 5.156, 12.804], [2.293, 6.334, 10.483], [1.326, 9.439, 7.542], [6.436, 5.959, 10.923], [9.81, 2.666, 9.93], [7.905, 9.722, 8.749], [6.601, 1.223, 12.134], [9.821, 8.393, 6.732], [9.064, 7.942, 15.768], [7.63, 6.57, 17.7], [4.308, 3.884, 6.662], [8.821, 10.461, 12.299], [4.384, 0.408, 11.136], [9.495, 9.501, 9.079], [7.973, 9.884, 5.538], [5.726, 4.216, 5.939], [7.394, 2.097, 5.806], [3.8, 10.243, 7.767], [6.074, 7.595, 20.93], [7.485, 3.846, 7.855], [7.181, 5.792, 9.507], [7.238, 3.66, 6.242], [0.405, 1.994, 7.022], [0.473, 2.612, 11.019], [5.469, 2.935, 10.585], [1.698, 5.361, 8.009], [7.633, 6.435, 12.837], [2.68, 9.256, 8.39], [3.111, 3.907, 10.624], [3.073, 9.97, 11.399], [8.522, 1.796, 10.407], [7.784, 0.582, 7.868], [1.443, 4.853, 6.478], [3.001, 4.612, 5.968], [4.342, 2.268, 12.984], [8.394, 4.509, 5.464], [8.338, 4.94, 8.713], [3.43, 1.327, 7.662], [1.965, 6.646, 8.948], [0.536, 7.417, 9.005], [8.636, 0.17, 13.905], [4.382, 4.26, 8.266], [9.321, 4.223, 9.754], [0.031, 8.687, 8.135], [7.431, 8.528, 7.71], [2.412, 9.682, 9.934], [3.359, 8.626, 12.222], [5.362, 4.107, 15.849], [0.649, 3.451, 6.385], [0.347, 5.81, 5.675], [7.206, 10.014, 10.168], [4.195, 2.248, 6.575], [9.213, 5.822, 5.99], [9.158, 5.789, 7.617], [5.122, 1.74, 11.678], [9.852, 1.128, 6.142], [4.826, 5.812, 10.902], [0.343, 0.793, 15.474], [8.248, 0.815, 6.314], [3.086, 7.684, 8.329], [8.273, 8.459, 6.295], [10.147, 2.132, 8.418], [2.447, 5.892, 14.241], [4.25, 3.341, 9.596], [3.798, 1.894, 9.135], [7.821, 0.611, 11.22], [6.872, 7.356, 11.702], [7.319, 10.001, 14.484], [9.294, 0.972, 24.27], [5.37, 9.809, 24.971], [1.848, 5.953, 18.719], [4.096, 2.666, 26.169], [5.569, 6.13, 24.659], [1.078, 8.116, 20.153], [9.546, 7.854, 23.826], [4.637, 2.324, 20.766], [0.787, 8.476, 17.475], [9.272, 4.872, 20.625], [1.08, 4.242, 21.183], [2.99, 7.692, 25.915], [4.294, 6.135, 22.252], [1.202, 4.342, 24.476], [5.463, 2.596, 24.628], [7.923, 0.93, 25.807], [0.532, 6.339, 24.458], [3.927, 4.272, 20.608], [5.744, 2.399, 22.481], [7.011, 0.817, 22.134], [2.749, 4.345, 25.778], [3.55, 9.647, 26.364], [9.171, 3.81, 23.808], [7.247, 6.782, 23.604], [0.131, 2.541, 24.736], [1.949, 0.893, 21.699], [6.169, 8.078, 25.46], [7.018, 5.917, 26.156], [3.956, 4.25, 24.133], [6.484, 4.315, 24.252], [0.536, 0.639, 20.099], [8.884, 9.451, 25.769], [1.295, 8.287, 25.006], [2.82, 4.541, 22.327], [0.528, 2.14, 22.696], [10.105, 9.411, 20.607], [7.638, 7.923, 22.042], [8.145, 7.551, 25.33], [8.976, 9.246, 18.781], [9.292, 2.6, 26.288], [3.188, 9.83, 21.976], [1.618, 2.675, 26.341], [1.72, 6.101, 26.22], [1.274, 0.684, 24.8], [9.349, 7.436, 21.167], [2.492, 8.03, 18.623], [3.023, 1.457, 20.039], [2.874, 3.55, 17.708], [10.381, 9.78, 24.207], [4.023, 7.72, 24.257], [0.522, 9.876, 22.361], [8.999, 2.832, 15.987], [6.307, 10.487, 26.546], [4.962, 5.933, 20.14], [4.014, 7.995, 17.227], [5.667, 2.778, 18.984], [3.084, 2.526, 22.283], [4.326, 8.263, 22.082], [9.675, 3.333, 21.871], [6.14, 9.928, 17.628], [8.056, 4.243, 25.654], [6.773, 5.117, 20.168], [6.587, 0.868, 24.242], [1.352, 6.28, 22.578], [8.337, 3.673, 18.033], [6.817, 2.682, 26.137], [9.448, 5.976, 25.666], [3.973, 0.87, 24.293], [4.174, 5.958, 26.178], [0.434, 6.158, 20.627], [2.849, 1.066, 25.939], [5.946, 0.667, 20.514], [5.936, 1.324, 14.722], [0.271, 3.527, 17.367], [2.372, 9.006, 14.189], [1.043, 6.735, 14.082], [9.561, 7.879, 17.6], [0.424, 2.275, 14.81], [1.79, 0.257, 15.893], [4.749, 3.444, 17.443], [8.372, 2.013, 21.2], [5.976, 9.296, 22.908], [1.807, 2.535, 12.772], [4.37, 1.5, 16.918], [10.13, 10.208, 14.481], [7.199, 2.069, 16.553], [9.101, 4.666, 15.106], [1.435, 4.881, 17.149], [3.724, 7.594, 20.148], [8.429, 1.773, 14.304], [2.082, 0.29, 12.435], [8.161, 5.231, 18.948], [0.231, 6.16, 16.441], [9.599, 6.405, 14.752], [2.974, 9.976, 18.388], [5.616, 6.538, 16.088], [7.465, 1.106, 18.6], [4.422, 9.973, 17.065], [8.36, 9.79, 21.718], [7.334, 6.553, 14.413], [4.894, 5.343, 18.145], [4.434, 9.855, 15.207], [1.677, 1.436, 18.146], [7.108, 5.035, 12.118], [3.616, 6.885, 14.68], [9.886, 1.078, 16.803], [2.215, 4.714, 15.34], [9.829, 6.386, 18.815]]}, "structure_after_r2SCAN": {"cell_angstrom": [10.5, 10.5, 32.0], "elements": "O O O Si O O O Si Si Si O O O O Si O O O O O O O O O O Si Si O O O Si Si O Si O O Si O O O Si Si Si O Si O O Si O O O O O O O O Si O Si O O Si Si O Si O Si Si O Si O O O Hf O O Hf O O Hf O O O Hf O O Hf Hf Hf O O Hf Hf O O O Hf Hf O O O O O O O Hf O Hf Hf Hf O O O O O O O Hf O O Hf O O Hf O Hf O O O Hf Hf O Hf O O O O O O O O Hf Hf O La O La O Nb O O Nb O O La O O O O Nb O O O Nb O Nb O La La Nb O O O O La O O O O O", "tags": "100111011010110110000010100110101110001000001010011100100010110000110111221221111112122221112211212222122111121212221111221121111111212112222121111111111111111111111111111111111111", "positions_angstrom": [[9.673, 6.446, 12.861], [8.244, 7.063, 5.454], [1.873, 1.411, 7.273], [3.487, 5.452, 11.263], [3.031, 5.182, 12.802], [2.411, 6.312, 10.456], [1.326, 9.439, 7.542], [6.63, 5.997, 11.029], [9.883, 2.684, 9.929], [7.905, 9.722, 8.749], [6.769, 1.183, 12.158], [9.821, 8.393, 6.732], [9.594, 7.925, 15.814], [8.259, 6.477, 17.736], [4.308, 3.884, 6.662], [9.038, 10.432, 12.3], [4.557, 0.388, 11.05], [9.495, 9.501, 9.079], [7.973, 9.884, 5.538], [5.726, 4.216, 5.939], [7.394, 2.097, 5.806], [3.8, 10.243, 7.767], [6.759, 7.516, 20.973], [7.485, 3.846, 7.855], [7.24, 5.811, 9.551], [7.238, 3.66, 6.242], [0.405, 1.994, 7.022], [0.606, 2.658, 10.955], [5.618, 2.861, 10.505], [1.698, 5.361, 8.009], [8.041, 6.384, 12.85], [2.68, 9.256, 8.39], [3.317, 3.942, 10.664], [3.245, 9.961, 11.352], [8.648, 1.774, 10.453], [7.784, 0.582, 7.868], [1.443, 4.853, 6.478], [3.001, 4.612, 5.968], [4.533, 2.233, 12.948], [8.394, 4.509, 5.464], [8.338, 4.94, 8.713], [3.43, 1.327, 7.662], [1.965, 6.646, 8.948], [0.536, 7.417, 9.005], [8.981, 0.197, 13.914], [4.382, 4.26, 8.266], [9.334, 4.218, 9.744], [0.031, 8.687, 8.135], [7.431, 8.528, 7.71], [2.467, 9.694, 9.943], [3.607, 8.617, 12.147], [5.811, 4.021, 15.844], [0.649, 3.451, 6.385], [0.347, 5.81, 5.675], [7.286, 10.002, 10.209], [4.195, 2.248, 6.575], [9.213, 5.822, 5.99], [9.158, 5.789, 7.617], [5.301, 1.694, 11.643], [9.852, 1.128, 6.142], [5.013, 5.913, 11.031], [0.724, 0.752, 15.51], [8.248, 0.815, 6.314], [3.086, 7.684, 8.329], [8.273, 8.459, 6.295], [10.147, 2.132, 8.418], [2.851, 5.896, 14.272], [4.355, 3.308, 9.582], [3.798, 1.894, 9.135], [7.992, 0.561, 11.248], [7.239, 7.349, 11.774], [7.683, 10.062, 14.564], [10.056, 0.872, 24.334], [6.133, 9.709, 25.035], [2.435, 5.875, 18.75], [4.859, 2.566, 26.232], [6.332, 6.03, 24.722], [1.758, 8.023, 20.228], [10.305, 7.757, 23.903], [5.334, 2.214, 20.819], [1.398, 8.314, 17.502], [9.978, 4.721, 20.619], [1.79, 4.142, 21.23], [3.752, 7.592, 25.979], [4.948, 6.061, 22.275], [1.964, 4.242, 24.539], [6.226, 2.496, 24.692], [8.686, 0.83, 25.87], [1.295, 6.238, 24.522], [4.642, 4.169, 20.683], [6.46, 2.302, 22.543], [7.726, 0.728, 22.181], [3.512, 4.245, 25.842], [4.313, 9.547, 26.427], [9.924, 3.724, 23.879], [7.988, 6.699, 23.661], [0.894, 2.44, 24.799], [2.645, 0.805, 21.72], [6.932, 7.978, 25.524], [7.781, 5.817, 26.219], [4.718, 4.149, 24.196], [7.247, 4.215, 24.315], [1.217, 0.539, 20.136], [9.646, 9.35, 25.832], [2.058, 8.187, 25.069], [3.531, 4.425, 22.387], [1.251, 2.053, 22.755], [10.794, 9.32, 20.671], [8.325, 7.834, 22.087], [8.907, 7.451, 25.394], [9.636, 9.175, 18.858], [10.055, 2.499, 26.352], [3.907, 9.758, 21.997], [2.381, 2.575, 26.404], [2.483, 6.001, 26.283], [2.036, 0.583, 24.864], [10.031, 7.317, 21.246], [3.114, 7.936, 18.669], [3.703, 1.393, 20.06], [3.462, 3.54, 17.729], [11.144, 9.68, 24.27], [4.786, 7.619, 24.32], [1.238, 9.795, 22.414], [9.432, 2.818, 15.992], [7.07, 10.386, 26.61], [5.64, 5.844, 20.183], [4.572, 7.918, 17.202], [6.284, 2.683, 19.02], [3.795, 2.413, 22.342], [5.028, 8.179, 22.109], [10.393, 3.243, 21.935], [6.7, 9.851, 17.661], [8.818, 4.143, 25.717], [7.458, 5.049, 20.248], [7.349, 0.768, 24.305], [2.047, 6.171, 22.63], [8.927, 3.595, 18.032], [7.58, 2.582, 26.2], [10.211, 5.875, 25.73], [4.736, 0.77, 24.356], [4.937, 5.858, 26.241], [1.11, 6.052, 20.663], [3.612, 0.966, 26.003], [6.665, 0.582, 20.561], [6.297, 1.413, 14.698], [0.848, 3.424, 17.428], [2.843, 9.017, 14.207], [1.462, 6.783, 14.186], [10.143, 7.793, 17.642], [0.814, 2.244, 14.856], [2.162, 0.199, 15.927], [5.333, 3.347, 17.492], [9.099, 1.912, 21.291], [6.681, 9.202, 22.965], [1.991, 2.535, 12.691], [4.84, 1.426, 16.984], [10.482, 10.235, 14.466], [7.607, 2.086, 16.575], [9.53, 4.633, 15.116], [1.945, 4.818, 17.183], [4.414, 7.509, 20.15], [8.807, 1.815, 14.268], [2.325, 0.281, 12.443], [8.806, 5.146, 18.984], [0.639, 6.036, 16.501], [10.033, 6.382, 14.778], [3.54, 9.884, 18.397], [6.085, 6.419, 16.08], [8.092, 0.993, 18.558], [4.989, 9.9, 17.084], [9.069, 9.691, 21.798], [7.807, 6.565, 14.441], [5.545, 5.246, 18.193], [4.889, 9.872, 15.226], [2.3, 1.392, 18.162], [7.34, 5.03, 12.179], [4.076, 6.845, 14.646], [10.273, 1.043, 16.838], [2.668, 4.71, 15.366], [10.427, 6.347, 18.906]]}, "run_times": ["melt and quench of 2 cells with the learned potential PET-MAD, 64 runs (180 atoms): 2,250 to 5,180 s each on 4 vCPUs (AMD EPYC, Intel Xeon).", "r²SCAN relaxation, 128 runs (180 atoms): 137 to 967 s each on 16 vCPUs (AMD EPYC, Intel Xeon).", "HSE06 single point, 4 runs (180 atoms): 591 to 1,078 s each on 16 vCPUs (AMD EPYC, Intel Xeon)."]}